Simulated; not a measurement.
{"formula": "Ag2SiP2", "space_group": "I-42d", "property": "spin–orbit splittings at the band edges", "method": {"name": "r²SCAN with spin–orbit coupling", "program": "dft", "known_error": "In our tests on 11 semiconductors with no atom heavier than tellurium, r²SCAN's split-off energies were typically 5% under the measured ones (in Carrier and Wei, arXiv:cond-mat/0403409), while its gaps are usually too narrow, and its spin splittings have had only one test against measurement (Sakano et al., arXiv:1205.3005)."}, "notes": ["The bands, and so the gap, were made self-consistent with spin–orbit coupling, with no atom moved.", "Coordinates of k are in the reciprocal axes of the conventional cell."], "caution": "The crystal's structure or ground state is in some doubt; see the notes after the results.", "structure": {"cell": {"a": 6.562, "c": 8.524}, "sites": [["Ag", "8d", 0.4483, 0.25, 0.125], ["Si", "4a", 0, 0, 0], ["P", "8d", 0.8302, 0.25, 0.125]], "relaxed_in": "r²SCAN", "starting_structure": "a calculated one from the Materials Project"}, "values": {"r²SCAN_gap_without_the_coupling_eV": 0.36, "r²SCAN_gap_with_the_coupling_eV": 0.35, "valence_top_at": "Γ", "conduction_bottom_at": "near k = (0, 0, 0.13)", "valence_spin_splitting_meV": 0, "valence_spin_splitting_coefficient_α_eV_Å": "under 0.05", "conduction_spin_splitting_meV": 0}, "ground_state": {"method": "r²SCAN", "program": "dft", "energy_above_hull_meV_per_atom": 0, "magnetic_order": "none"}, "notes_on_the_results": {"notes": ["Without the coupling, neither edge is a threefold level that lies clear of the other bands, so no split-off energy is given.", "Spins at the valence edge: the band's two branches lie within 1 meV of each other. Near Γ they have no splitting that is linear in k, or one with a coefficient under 0.05 eV Å. The fit gives about 0.038, which is too small to be resolved here.", "Spins at the conduction edge: the band's two branches lie within 1 meV of each other. The edge lies 0.092 Å⁻¹ from Γ, where time reversal makes them meet, and 27 meV lower than the band there. That is more than the splitting, so the edge has been moved by something else, and no linear coefficient describes it.", "The remaining notes are on the crystal's structure and ground state.", "In r²SCAN, a gap as narrow as this crystal's is often half the real one, or less."]}, "run_times": {"this_property": ["r²SCAN+SOC single point with band energies (10 atoms, 72 k-points, with a search for the band edges over many further k-points): 21 s on 16 vCPUs (AMD EPYC)."]}}